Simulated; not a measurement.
{"formula": "Cu2HgGeSeS3", "space_group": "Cm", "property": "orbital make-up of the electronic states", "method": {"name": "r²SCAN, with Löwdin's projections of the states", "program": "our DFT code", "known_error": "In our tests on 61 crystals, our DFT code and VASP agreed within 0.05 eV on a centre and 1 point on a share nine times in ten, but another choice of orbitals often changes a share by 10 to 60% of itself, and typically moves a centre by 0.1 eV, or by 0.3 for an early metal's d and 0.7 for a metal's p."}, "notes": ["Our DFT code projects the states on free atoms' orbitals, made orthogonal by Löwdin's method, and our own script averages over energy, so counts and shares are approximate.", "A shell's centre is the mean energy of the middle 80% of its filled states, over all its element's atoms, and its marks are the means around their 10% and 90% points. Its count includes its share of the bonds, so a formally empty shell has one too.", "Energies are from the valence-band top, and states are counted down to −12 eV, or −17 for Hg 5d, Ge 4s, Ge 4p, Se 4p and S 3p. A shell may have gaps between its marks, so its centre is a mean and needn't be a level. Weight in a distant band can pull a mark far out, and the centre too.", "The shares of the highest filled and the lowest empty state are means over any states that are degenerate with them. Those within 0.3 eV can differ, since a flatter band nearby can outweigh that state.", "These states are calculated without spin–orbit coupling, which would split Hg 5d and Se 4p, and could mix or swap the make-up of the band edges.", "The remaining notes are on the crystal's structure and ground state.", "The ground state's two gaps alone don't show whether spin–orbit coupling has inverted the bands.", "r²SCAN puts Cu's and Ag's filled d levels too high, so such a compound's gap is typically 0.6 to 1.1 eV too narrow, and can close."], "caution": "Some of these results are doubtful; see the notes after them.", "structure": {"cell": {"a": 7.894, "b": 7.878, "c": 6.595, "beta": 126.22}, "sites": [["Cu", "4b", 0, 0.2351, 0], ["Hg", "2a", 0.4913, 0, 0.4837], ["Ge", "2a", 0.9817, 0, 0.4805], ["Se", "2a", 0.355, 0, 0.7648], ["S", "2a", 0.894, 0, 0.7505], ["S", "4b", 0.3546, 0.2751, 0.2156]], "relaxed_in": "r²SCAN", "starting_structure": "a calculated one from the Open Quantum Materials Database"}, "values": {"filled_shells": {"Cu 3d": {"electrons_per_atom": 9.8, "centre_eV": -1.9, "lower_mark_eV": -3.8, "upper_mark_eV": -0.8}, "Hg 5d": {"electrons_per_atom": 10.0, "centre_eV": -7.33, "lower_mark_eV": -7.6, "upper_mark_eV": -5.7}, "Ge 4s": {"electrons_per_atom": 1.3, "centre_eV": -10.67, "lower_mark_eV": -15.2, "upper_mark_eV": -5.3}, "Ge 4p": {"electrons_per_atom": 2.2, "centre_eV": null, "lower_mark_eV": null, "upper_mark_eV": -2.4}, "Se 4p": {"electrons_per_atom": 4.7, "centre_eV": -3.61, "lower_mark_eV": -6.7, "upper_mark_eV": -0.8}, "S 3p": {"electrons_per_atom": 4.8, "centre_eV": -4.15, "lower_mark_eV": -7.0, "upper_mark_eV": -1.1}}, "shares_within_0.3_eV_of_the_valence_band_top_percent": {"Cu 3d": 47, "S 3p": 32, "Se 4p": 15, "Hg 5d": 1, "Ge 4p": 1, "the rest": 3}, "shares_within_0.3_eV_of_the_conduction_band_bottom_percent": {"S 3p": 19, "Se 4p": 12, "Cu 3d": 11, "Ge 4s": 9, "Hg 5d": 1, "the rest": 48}, "shares_of_the_highest_filled_state_percent": {"Cu 3d": 44, "S 3p": 39, "Se 4p": 12, "Hg 5d": 2, "the rest": 3}, "shares_of_the_lowest_empty_state_percent": {"Se 4p": 13, "S 3p": 11, "Cu 3d": 11, "Ge 4s": 10, "Hg 5d": 1, "the rest": 55}}, "ground_state": {"method": "r²SCAN", "program": "our DFT code", "energy_above_hull_meV_per_atom": 24, "magnetic_order": "none"}, "notes_on_the_results": {"notes": ["Part of Ge 4p lies far down, among the s bands, which pull its lower mark down to −14.1 eV, and can pull its centre too, which comes out at −7.03 eV, so neither is given as a value.", "At the conduction-band bottom the band is so light that few k-points lie near it, so the shares within 0.3 eV of it may be off by 10 points.", "The rest of the states lies in shells that aren't named, such as most elements' outer s, or in no orbital, as between the atoms. At the conduction-band bottom it is so large that the named shells are a poor description. Most metals' empty p shells aren't projected on, so their neighbours' counts and shares take in part of that weight."]}, "run_times": {"this_property": ["Our DFT code, r²SCAN single point with density of states (8 atoms, 6×6×6 k-mesh, 11×11×11 k-mesh for the density of states): 35 s on 16 vCPUs (Intel Xeon)."]}}